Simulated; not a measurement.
{"formula": "Fe5Si3", "space_group": "P6_3/mcm", "property": "electric field gradients and quadrupole couplings", "method": {"name": "r²SCAN", "program": "dft", "known_error": "In our tests on 74 crystals, none a known magnet or with a U, 83 quadrupole couplings lay typically 10% from the measured ones, but small ones can be far off, and in four salts with nearly degenerate d orbitals Fe's Mössbauer splittings were mostly 1.6 to 3 times too large."}, "notes": ["The gradients are for atoms at rest. Vzz is the tensor's principal value of largest size. A site's number counts its element's sites in the structure's order.", "The remaining notes are on the crystal's structure and ground state.", "r²SCAN puts the magnetic metals Cr, Fe and Co too low in energy beside many of their compounds, so one that has been made can seem unstable, most of all where that element is among its competing phases.", "r²SCAN can give a metal moments that are too large, or that the real one lacks, and can choose the wrong order."], "caution": "Some of these results are doubtful; see the notes after them.", "values": {"sites": {"Fe1": {"Vzz_1e21_V_per_m2": -3.48, "asymmetry": 0.26, "Vzz_axis": "towards a neighbouring Fe"}, "Fe2": {"Vzz_1e21_V_per_m2": -4.67, "asymmetry": 0.34}, "Si": {"Vzz_1e21_V_per_m2": 3.72, "asymmetry": 0.46}}}, "structure": {"cell": {"a": 6.72, "c": 4.67}, "sites": [["Fe", "4d", "1/3", "2/3", 0], ["Fe", "6g", 0.2345, 0, 0.25], ["Si", "6g", 0.6012, 0, 0.25]], "relaxed_in": "r²SCAN", "starting_structure": "a measured one from the Crystallography Open Database"}, "ground_state": {"method": "r²SCAN", "program": "dft", "energy_above_hull_meV_per_atom": 6, "magnetic_order": "antiferromagnetic"}, "notes_on_the_results": {"notes": ["By Löwdin's projections, Fe1's d orbitals hold 7.03 electrons, and dxy + dx²−y² − (dxz + dyz)/2 − dz² is +0.11, with z along the axis of Vzz; Fe2's d orbitals hold 6.83 electrons, and dxy + dx²−y² − (dxz + dyz)/2 − dz² is −0.17, with z along the axis of Vzz. These counts move charge from anions to cations, so they compare only between sites with like neighbours, and to about 0.03 electron. A positive imbalance makes Vzz more positive, but uneven p orbitals, which aren't counted, often outweigh it.", "At Si, a coarser mesh of k-points may change the gradient by up to a quarter, or by 0.04 × 10²¹ V/m² where it is small.", "The gradients are those of the magnetic state, whose order, uneven filling of the orbitals or slight distortion can give a site a gradient or an asymmetry that the structure's symmetry forbids. Where it makes a site's atoms differ, the largest is given. Vzz runs from −4.67 to +4.33 at Fe2 and from −3.36 to +3.72 at Si.", "The remaining notes are on the crystal's structure and ground state.", "In its magnetic order, a distortion strains the crystal by up to 1.2% and shifts atoms by up to 0.09 Å, which is averaged out in the structure that is given."]}, "run_times": {"this_property": ["r²SCAN single point with electric field gradients, 2 runs (32 atoms, spin-polarised): 2.1 min (144 k-points) and 3.3 min (288 k-points) on 16 vCPUs (Intel Xeon).", "r²SCAN single point (32 atoms, 352 k-points, spin-polarised): 3.0 min on 16 vCPUs (AMD EPYC).", "Together these used 2.2 vCPU-hours."]}}